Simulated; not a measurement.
{"formula": "Ca3ThPu2N6", "space_group": "C2/m", "property": "effective masses", "method": {"name": "r²SCAN without spin–orbit coupling or phonons, as the bare bands' conductivity masses, averaged over each edge's carriers at 300 K", "program": "The DFT code and BoltzTraP2 26.3.1", "known_error": "We have no test on magnets or on bands as narrow as its electrons', whose masses depend strongly on the functional, and whose real carriers often hop as small polarons."}, "notes": ["A carrier's mass is the harmonic mean over directions.", "The distance to the next band is the least at one k-point, among the states within 0.1 eV of the edge.", "A density-of-states mass is that of one band with both spins which would hold as many carriers.", "The moments are held in their order, which a real crystal may have lost at 300 K. Another order, even of nearly the same energy, can halve or double a heavy mass.", "In reality an actinide's 5f bands are much changed by spin–orbit coupling and by correlation, which are left out, so the figures for any edge that is made of them are only a rough guide.", "Coordinates of k are in the reciprocal axes of the conventional cell.", "The remaining notes are on the crystal's structure and ground state.", "A partly filled 5f shell has several states in r²SCAN, and a calculation can end in one that is up to 0.1 eV per atom above the lowest, with another gap and another ranking of the magnetic orders.", "r²SCAN puts the filled 5f levels of plutonium too high and the empty ones too low, so the real gap may be much wider than r²SCAN's.", "r²SCAN can choose the wrong magnetic order, or give one to a crystal that really has none."], "caution": "Some of these results are doubtful; see the notes after them.", "structure": {"cell": {"a": 15.427, "b": 3.555, "c": 7.042, "beta": 102.56}, "sites": [["Ca", "2a", 0, 0, 0], ["Ca", "4i", 0.3316, 0, 0.6678], ["Th", "2c", 0, 0, 0.5], ["Pu", "4i", 0.3323, 0, 0.1628], ["N", "4i", 0.1647, 0, 0.6083], ["N", "4i", 0.174, 0, 0.0632], ["N", "4i", 0.4935, 0, 0.2577]], "relaxed_in": "r²SCAN", "starting_structure": "a calculated one from the Alexandria database"}, "values": {"electron_mass_mₑ": 5.7, "electron_masses_by_direction_mₑ": {"at 16° from [101]": 4.1, "along b": 4.8, "at 26° from [10−1]": 13}, "electron_density_of_states_mass_mₑ": 6.7, "effective_density_of_conduction_states_at_300_K_per_cm3": 4.4e+20, "conduction_bottom_at": "near k = (0.07, 0.36, 0.17)", "distance_to_the_next_conduction_band_of_its_spin_eV": 0.0, "distance_to_the_conduction_bottom_of_the_other_spin_eV": 0.44, "hole_mass_mₑ": 0.8, "hole_masses_by_direction_mₑ": {"at 19° from [101]": 0.37, "along b": 1.2, "at 22° from [10−1]": 4.8}, "hole_density_of_states_mass_mₑ": 1.8, "effective_density_of_valence_states_at_300_K_per_cm3": 6.2e+19, "valence_top_at": "zone-boundary point k = (0.5, 0.5, 0)", "distance_to_the_next_valence_band_of_its_spin_eV": 0.21, "distance_to_the_valence_top_of_the_other_spin_eV": 1.0}, "ground_state": {"method": "r²SCAN", "program": "dft", "energy_above_hull_meV_per_atom": 13, "magnetic_order": "ferromagnetic", "kind_of_order_is_decided_in_this_method": false}, "notes_on_the_results": {"notes": ["HSE06 puts the conduction bottom at zone-boundary point k = (0.5, 0.5, 0), so the electrons' masses may differ from these.", "The gap of these bands, 0.35 eV, is well under HSE06's, 1.32, so their edges may be other states than the real ones, or have other shapes.", "The remaining notes are on the crystal's structure and ground state.", "The ground state's moments on plutonium are the spins alone, without the orbital moments that spin–orbit coupling brings. The real moments on plutonium, and their order, may be quite different, or they may vanish.", "The magnetic order is undecided, since the lowest states are too close to rank with confidence.", "The gap depends on the order: in r²SCAN and on the same k-points, another state, with opposed spins and no net moment, has a gap that is 0.25 eV wider."]}, "run_times": {"this_property": ["r²SCAN single point with band energies, 6 runs (12 atoms, 240 k-points, spin-polarised): from 20 s (bands at 1 k-point) to 1.7 min (bands at 320 k-points) on 16 vCPUs, summing to 6.5 min.", "BoltzTraP2, band interpolation and Boltzmann transport (12 atoms, 8 bands, 589 irreducible k-points): 6 s on 4 vCPUs (AMD EPYC).", "Together these used 1.8 vCPU-hours."]}}